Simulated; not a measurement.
{"formula": "WO2I2", "space_group": "P4/mmm", "property": "electric field gradients and quadrupole couplings", "method": {"name": "r²SCAN+rVV10", "program": "dft", "known_error": "In our tests on 74 crystals, 83 quadrupole couplings of various elements lay typically 10% from the measured ones, and within 25% four times in five, though small ones can be far off."}, "notes": ["The gradients are for atoms at rest. Vzz is the tensor's principal value of largest size. A coupling is the size of eQVzz/h, for the isotope's tabulated quadrupole moment Q (Stone, IAEA, INDC(NDS)-0833, 2021).", "Spin–orbit coupling is left out, which can move the gradients at and beside W and I. In our tests it moved some heavy elements' by next to nothing, and Bi's in Bi₂Se₃ by over half.", "We haven't compared a gradient at W with measurement, so the known error doesn't cover it."], "caution": "Some of these results are doubtful; see the notes after them.", "values": {"sites": {"W": {"Vzz_1e21_V_per_m2": 57.8, "asymmetry": 0.0}, "O": {"Vzz_1e21_V_per_m2": -3.83, "asymmetry": 0.41, "isotope": "17O", "quadrupole_coupling_size_MHz": 2.37, "highest_NQR_line_MHz": 0.69}, "I": {"Vzz_1e21_V_per_m2": 27.8, "asymmetry": 0.0, "Vzz_axis": "along c (towards a neighbouring W)", "isotope": "127I", "quadrupole_coupling_size_MHz": 463, "highest_NQR_line_MHz": 139}}}, "structure": {"cell": {"a": 3.785, "c": 9.273}, "sites": [["W", "1a", 0, 0, 0], ["O", "2f", 0, 0.5, 0], ["I", "2g", 0, 0, 0.2913]], "relaxed_in": "r²SCAN+rVV10", "starting_structure": "a calculated one from the Alexandria database"}, "ground_state": {"method": "r²SCAN+rVV10", "program": "dft", "energy_above_hull_meV_per_atom": 24, "magnetic_order": "none"}, "notes_on_the_results": {"notes": ["By Löwdin's projections, I's p orbital along the axis of Vzz holds 1.58 electrons, and the two across it 1.78 each on average. These counts move charge from anions to cations, so they compare only between sites with like neighbours, and to about 0.03 electron. In our tests an imbalance of under 0.2 electron followed the gradient poorly.", "At W and O, a coarser mesh of k-points may change the gradient by up to a quarter, or by 0.04 × 10²¹ V/m² where it is small.", "The remaining notes are on the crystal's structure and ground state.", "The crystal lies 24 meV per atom above another structure of this formula, one from our own calculations in space group C2/c.", "The ground state's bands, in r²SCAN+rVV10, touch or overlap only slightly, and that functional can close a real gap.", "Spin–orbit coupling takes the ground state's density of states at the Fermi level from 0.17 to 0.20 per eV per atom."]}, "run_times": {"this_property": ["r²SCAN+rVV10 single point with electric field gradients (5 atoms, 2,904 k-points): 14 s on 16 vCPUs (Intel Xeon).", "r²SCAN+rVV10 single point with electric field gradients (5 atoms, 1,440 k-points): 25 s on 4 vCPUs (Intel Xeon).", "r²SCAN+rVV10 single point (5 atoms, 648 k-points): 21 s on 4 vCPUs (Intel Xeon).", "Together these used 6.8 vCPU-minutes."]}}